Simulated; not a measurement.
{"formula": "Ag2ZnSiS4", "space_group": "Pc", "property": "point defect", "of": {"defect": "Si vacancy"}, "method": {"name": "HSE06 supercell at one k-point, with the atoms held where r²SCAN left them after a search in PBEsol, and corrected for its size", "program": "VASP 6.6.1, with our DFT code for the band gap and the permittivities, and pydefect 0.10.1 for the correction", "known_error": "This sort of defect wasn't checked systematically, but donors' levels deeper than 0.1 eV were 0.3 eV from measured ones on average, and anion vacancies' 0.5 eV."}, "notes": ["Charges from +4 to −4 were calculated, in a supercell of 64 atoms whose images lie 12.1 Å apart. There, at one mean-value k-point, away from Γ, VASP relaxed 70 defect structures with PBEsol, and then, with r²SCAN, the best at each charge that the defect held. A relaxation stops, often at its first step in the second functional, once it is predicted to gain under 4 meV more in the first or 8 meV in the second, and that gain is counted. One that runs out of steps may have up to 50 meV left. The size correction (after Kumagai and Oba) uses a static permittivity of 8.5 to 8.7 by axis.", "At a charge of −2 or above, the vacancy's holes can bond the anions around it in many ways. So further starting structures brought those anions together, or moved one towards the empty site. The most promising new structures, if any, were also relaxed in r²SCAN, and count where it finds them clearly lower. A still lower one isn't ruled out.", "The remaining notes are on the crystal's structure and ground state.", "r²SCAN puts Cu's and Ag's filled d levels too high, so such a compound's gap is typically 0.6 to 1.1 eV too narrow, and can close."], "caution": "Some of these results are doubtful; see the notes after them.", "values": {"host_band_gap_eV": 2.95, "stable_charges": [2, 1, 0, -2], "further_charges_may_be_stable": true, "transition_levels": [{"charges": "+2/+1", "above_valence_band_eV": 0.87, "below_conduction_band_eV": 2.08}, {"charges": "+1/0", "above_valence_band_eV": 0.92, "below_conduction_band_eV": 2.03}, {"charges": "0/-2", "above_valence_band_eV": 1.69, "below_conduction_band_eV": 1.26}]}, "structure": {"cell": {"a": 6.427, "b": 6.553, "c": 10.163, "beta": 128.8}, "sites": [["Ag", "2a", 0, 0.1536, 0], ["Ag", "2a", 0.234, 0.3205, 0.7475], ["Zn", "2a", 0.7418, 0.3142, 0.242], ["Si", "2a", 0.4979, 0.184, 0.4951], ["S", "2a", 0.1529, 0.1994, 0.4816], ["S", "2a", 0.4096, 0.3156, 0.2733], ["S", "2a", 0.6124, 0.1265, 0.0075], ["S", "2a", 0.8166, 0.3406, 0.7188]], "relaxed_in": "r²SCAN", "starting_structure": "a calculated one from the Materials Project"}, "ground_state": {"method": "r²SCAN", "program": "our DFT code", "energy_above_hull_meV_per_atom": 0, "magnetic_order": "none"}, "notes_on_the_results": {"notes": ["VASP then ran HSE06 on eight of the defect's structures and on the perfect cell, with the atoms held. Those are the states that were stable in r²SCAN or might become so, and the hybrid hasn't tested any other charge. The valence-band top is the perfect cell's highest level, moved by r²SCAN's step from its k-point to the true top, and the gap of 3.0 eV is HSE06's by our DFT code.", "As the Fermi level rises through the gap, the defect's charge goes from +2 to +1, then 0, then −2. (+2/+1) lies 0.87 eV above the valence-band top and 2.08 eV below the conduction-band bottom. (+1/0) lies 0.92 eV above the valence-band top and 2.03 eV below the conduction-band bottom. (0/−2) lies 1.69 eV above the valence-band top and 1.26 eV below the conduction-band bottom. It takes more than one electron at once, but there the charge −1 lies 0.08 eV higher, so near that a negative U isn't shown.", "Counting from the valence-band top, the study from r²SCAN's energies, in the same gap, has (+2/+1) at 0.78 eV; (+1/0) at 0.94 eV; (0/−1) at 1.41 eV; (−1/−2) at 1.81 eV; (−2/−4) at 2.95 eV.", "At a charge of −2, one Ag atom nearby moves 2.2 Å towards the site, and then has 4 S at 2.59 to 2.73 Å and 1 Ag at 2.80 Å, and two S have formed a bond of 2.11 Å. At a charge of 0, one S atom nearby moves 1.6 Å towards the site, and then has 2 S at 2.06 to 2.12 Å. At a charge of +1, with one unpaired electron and 72% of the atoms' spin on two S, one S atom nearby moves 2.0 Å, into the empty site, and then has 2 S at 2.06 Å. At a charge of +2, one S atom nearby moves 2.1 Å, into the empty site, and then has 3 S at 2.07 to 2.12 Å.", "At a charge of +2 it has in effect become S on Si's site beside a vacancy of S. No barrier to that change was calculated, so a plain vacancy may persist, with other levels. Only the nearest neighbours are listed, so longer bonds may be left out.", "The study in r²SCAN has these doubts, which the hybrid hasn't tested. With the Fermi level at the conduction-band bottom, Zn on Si's site and a distant vacancy of Zn together cost 4.0 eV less, so there this vacancy may turn into such a pair.", "The charge +1 is stable by only 0.03 eV, which is within this method's error, so it may not be stable at all. HSE06 often makes so wide a gap too narrow, by a few tenths of an eV or, in the widest, by over 2 eV, so levels may lie further from one edge or both than is given, and one just inside the true gap may be missed."]}, "run_times": {"this_property": ["Our DFT code, r²SCAN single point (16 atoms, 36 k-points): 14 s on 4 vCPUs (AMD EPYC).", "Our DFT code, HSE06 single point with band energies (16 atoms, 36 k-points, bands at 1 k-point): 2.1 min on 16 vCPUs (AMD EPYC).", "Our DFT code, r²SCAN single point with band energies (16 atoms, 60 k-points, bands at 4 k-points): 22 s on 4 vCPUs (AMD EPYC).", "Our DFT code, r²SCAN DFPT Γ-point phonons, permittivity and Born charges with their ground state (16 atoms, 48 k-points, further k-points of its own for the field's response): 1.8 min on 16 vCPUs (AMD EPYC).", "pydefect, finite-size charge corrections, 86 runs: 2 to 4 s each on 4 vCPUs, summing to 3.4 min.", "Its runs, timed or not, include those on the perfect crystal, and the semilocal search for the defect's structures."]}}